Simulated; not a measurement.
{"formula": "ScNb3Mn8", "space_group": "Cm", "property": "relaxed structure and formation energy", "method": {"name": "r²SCAN", "program": "dft", "known_error": "On magnetic metals in our tests, it missed measured formation enthalpies by 0.08 eV per atom and volumes by 2% on average. Its competing phases and elements may have used any of our builds. Put on one zero, their energies agreed within 0.13 meV per atom in nine of ten, but about one magnetic run in fifty ended in another state."}, "notes": ["A learned potential took the relaxation's first steps, and DFT finished it. No distortion of lower symmetry was looked for, except any that an order of spins or orbitals brings, so the crystal may be unstable against one.", "In our tests the cohesive energies of 22 transition metals missed by 0.4 eV per atom on average, and a compound carries its elements' errors in proportion.", "The states at the Fermi level are averaged over about 0.1 eV.", "A label such as Nb1 counts that element's sites, in the structure's order.", "The formation energy is relative to hcp Sc (ferromagnetic in r²SCAN, unlike the real metal; the moments lower that metal by about 40 meV per Sc atom), bcc Nb and antiferromagnetic δ-Mn (lower in r²SCAN than its usual form).", "A non-collinear magnetic order, of which none was calculated, may be lower.", "r²SCAN can give a metal moments that are too large, or that the real one lacks, and can choose the wrong order.", "r²SCAN's large moments on Mn made several metals' volumes over 5% too large in our tests."], "caution": "Some of these results are doubtful; see the notes after them.", "structure": {"cell": {"a": 8.691, "b": 5.146, "c": 8.105, "beta": 90.3}, "sites": [["Sc", "2a", 0, 0, 0], ["Nb", "2a", 0.0129, 0, 0.3701], ["Nb", "2a", 0.3193, 0, 0.8546], ["Nb", "2a", 0.3268, 0, 0.5047], ["Mn", "2a", 0.4895, 0, 0.1943], ["Mn", "2a", 0.6578, 0, 0.9335], ["Mn", "2a", 0.6698, 0, 0.4344], ["Mn", "2a", 0.8358, 0, 0.6851], ["Mn", "4b", 0.0756, 0.2474, 0.6797], ["Mn", "4b", 0.2523, 0.2467, 0.1826]], "relaxed_in": "r²SCAN", "before_relaxation": {"source": "a calculated one from the Alexandria database", "space_group": "P3m1", "cell": {"a": 4.829, "c": 7.976}, "sites": [["Sc", "1a", 0, 0, 0], ["Nb", "1a", 0, 0, 0.373], ["Nb", "1b", "1/3", "2/3", 0.5018], ["Nb", "1b", "1/3", "2/3", 0.8747], ["Mn", "1c", "2/3", "1/3", 0.4404], ["Mn", "1c", "2/3", "1/3", 0.938], ["Mn", "3d", 0.4955, 0.5045, 0.1904], ["Mn", "3d", 0.8376, 0.1624, 0.6861]]}}, "values": {"formation_energy_eV_per_atom": -0.069, "energy_above_hull_meV_per_atom": 7, "cohesive_energy_eV_per_atom": 4.17, "band_gap_eV": 0.0, "states_at_fermi_level_per_eV_per_atom": 0.7, "unenhanced_sommerfeld_coefficient_mJ_per_K2_per_mol_of_atoms": 1.64, "density_g_per_cm3": 6.99, "volume_Å3_per_atom": 15.1, "magnetic_order": "antiferromagnetic", "kind_of_order_is_decided_in_this_method": true, "net_moment_μB_per_formula_unit": 0.0, "dimensions_of_bonding": 3, "is_polar": true, "nearest_neighbours_Å": {"Mn–Mn": 2.42, "Nb–Mn": 2.84, "Nb–Nb": 2.84, "Sc–Mn": 2.92}, "neighbours": {"Sc": "12 Mn at 2.92 to 3.02 Å and 4 Nb (1 at 3.00, 1 at 3.02 and 2 at 3.23 Å)", "Nb1": "12 Mn at 2.86 to 3.03 Å, 3 Nb (1 at 2.93 and 2 at 3.23 Å) and 1 Sc at 3.00 Å", "Nb2": "1 Nb at 2.84 Å, 12 Mn at 2.84 to 3.12 Å and 3 Sc (1 at 3.02 and 2 at 3.23 Å)", "Nb3": "4 Nb (1 at 2.84, 1 at 2.93 and 2 at 3.23 Å) and 12 Mn at 2.89 to 3.04 Å", "Mn1 and Mn6": "6 Mn at 2.42 to 2.63 Å, 4 Nb at 2.88 to 3.12 Å and 2 Sc at 2.93 to 3.02 Å [icosahedron]", "Mn2": "6 Mn at 2.53 to 2.58 Å, 3 Sc (2 at 2.97 and 1 at 3.02 Å) and 3 Nb (2 at 3.00 and 1 at 3.01 Å) [icosahedron]", "Mn3": "6 Mn (2 at 2.49, 2 at 2.52 and 2 at 2.53 Å) and 6 Nb at 2.96 to 3.04 Å [icosahedron]", "Mn4 and Mn5": "6 Mn at 2.44 to 2.61 Å, 1 Sc at 2.92 to 2.97 Å and 5 Nb at 2.84 to 2.99 Å [icosahedron]"}, "lowest_mixture_of_other_formulas": [{"formula": "NbMn2", "space_group": "P6_3/mmc", "share_of_atoms": 0.75, "formation_energy_eV_per_atom": -0.055, "structure_is_from": "the Materials Project"}, {"formula": "ScMn2", "space_group": "Fd-3m", "share_of_atoms": 0.25, "formation_energy_eV_per_atom": -0.138, "structure_is_by_analogy": true}], "energy_above_that_mixture_meV_per_atom": 7}, "notes_on_the_results": {"notes": ["The hull is built from a list of measured and predicted phases of these elements, in the same method. Most of those were relaxed by a learned potential and then loosely by DFT, which in a few left the potential's cell as it was. Where a further search of such a phase's structure and magnetic order ended lower and lowers the hull, that result counts.", "The crystal's relaxation began in space group P3m1 with 12 atoms in the primitive cell, and didn't keep that symmetry.", "No other structure of this formula was found to lie lower.", "Against the structure on which the magnetic orders were first compared, the lowest one's relaxation strains the crystal by up to 2.3% and shifts atoms by up to 0.16 Å."]}, "run_times": {"relaxation_and_ground_state": ["The learned potential PET-OMat, first guess at the structure, which DFT may not use (12 atoms): 8 s on 4 vCPUs (AMD EPYC).", "r²SCAN single point (12 atoms, 75 k-points, spin-polarised): 72 s on 4 vCPUs (AMD EPYC).", "r²SCAN relaxation, 7 runs (spin-polarised): from 21 s (12 atoms, 288 k-points, 2 steps) to 2.3 min (24 atoms, 120 k-points, 8 steps) on 16 vCPUs (AMD EPYC), summing to 9.4 min.", "r²SCAN single point, 9 runs (12 atoms, 288 k-points, spin-polarised, light settings): 37 to 55 s each on 4 vCPUs (AMD EPYC), summing to 6.3 min.", "r²SCAN single point, 44 runs (spin-polarised): from 16 s (12 atoms, 288 k-points, light settings) to 81 s (24 atoms, 240 k-points) on 16 vCPUs (AMD EPYC), summing to 20 min.", "r²SCAN single point with band energies (24 atoms, 240 k-points, bands at 192 k-points, spin-polarised): 2.9 min on 16 vCPUs (AMD EPYC).", "Together these used 9.1 vCPU-hours."]}}